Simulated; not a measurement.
{"formula": "Na5CaBr7", "space_group": "Cmcm", "property": "effective masses", "method": {"name": "r²SCAN+rVV10 without spin–orbit coupling or phonons, as the bare bands' conductivity masses, averaged over each edge's carriers at 300 K", "program": "The DFT code and BoltzTraP2 26.3.1", "known_error": "In our tests against HSE06 with spin–orbit coupling, r²SCAN's mean masses were 8% off for the electrons of 12 semiconductors and 13% off for the holes of nine, which were mostly too light."}, "notes": ["A carrier's mass is the harmonic mean over directions.", "The distance to the next band is the least at one k-point, among the states within 0.1 eV of the edge.", "Coordinates of k are in the reciprocal axes of the conventional cell.", "The remaining notes are on the crystal's structure and ground state.", "The gap of a halide in r²SCAN+rVV10 is typically 25 to 35% too narrow, by our tests."], "caution": "Some of these results are doubtful; see the notes after them.", "values": {"electron_mass_mₑ": 1.1, "electron_masses_by_direction_mₑ": {"along a": 0.5, "along b": 1.6, "along c": 8.9}, "electron_density_of_states_mass_mₑ": 2.1, "effective_density_of_conduction_states_at_300_K_per_cm3": 7.6e+19, "conduction_bottom_at": "zone-boundary point k = (0, 1, 0)", "distance_to_the_next_conduction_band_eV": 0.0, "hole_mass_mₑ": 2.5, "hole_masses_by_direction_mₑ": {"along c": 1.7, "along b": 3.0, "along a": 3.6}, "hole_density_of_states_mass_mₑ": 2.4, "effective_density_of_valence_states_at_300_K_per_cm3": 9.2e+19, "valence_top_at": "Γ", "distance_to_the_next_valence_band_eV": 0.0}, "structure": {"cell": {"a": 4.071, "b": 13.739, "c": 24.645}, "sites": [["Na", "4a", 0, 0, 0], ["Na", "8f", 0, 0.2776, 0.0709], ["Na", "8f", 0, 0.4573, 0.645], ["Ca", "4c", 0, 0.7917, 0.25], ["Br", "4c", 0, 0.4426, 0.25], ["Br", "8f", 0, 0.0909, 0.6105], ["Br", "8f", 0, 0.1913, 0.1787], ["Br", "8f", 0, 0.3635, 0.5375]], "relaxed_in": "r²SCAN+rVV10", "starting_structure": "a calculated one from the Alexandria database"}, "ground_state": {"method": "r²SCAN+rVV10", "program": "dft", "energy_above_hull_meV_per_atom": 16, "magnetic_order": "none"}, "notes_on_the_results": {"notes": ["Two bands meet at the conduction bottom, to within 5 meV.", "HSE06 puts the conduction bottom at Γ, so the electrons' masses may differ from these."]}, "run_times": {"this_property": ["r²SCAN+rVV10 single point with band energies, 6 runs (26 atoms, 20 k-points): from 18 s (bands at 28 k-points) to 68 s (bands at 320 k-points) on 16 vCPUs (Intel Xeon), summing to 3.7 min.", "r²SCAN+rVV10 single point with band energies (26 atoms, 20 k-points, bands at 1 k-point): 18 s on 4 vCPUs (Intel Xeon).", "BoltzTraP2, band interpolation and Boltzmann transport (26 atoms, 19 bands, 298 irreducible k-points): 16 s on 4 vCPUs (AMD EPYC).", "Together these used 62 vCPU-minutes."]}}